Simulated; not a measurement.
{"formula": "Cu5CrCl12", "space_group": "C2/m", "property": "orbital make-up of the electronic states", "method": {"name": "r²SCAN+U+rVV10 (U = 3 eV on Cu and 1 eV on Cr), with Löwdin's projections of the states", "program": "our DFT code", "known_error": "In our tests on eleven compounds of Cr to Ni, VASP's U, which acts on other orbitals than our DFT code's, gave the d states 1 to 9 points more of the valence edge, in one made the lowest empty state another band's, and moved the d states' centre up by up to 0.4 eV and the anion's p down by up to 0.6 in the five where those were compared, while another choice of orbitals often changes a share by 10 to 60% of itself."}, "notes": ["Our DFT code projects the states on free atoms' orbitals, made orthogonal by Löwdin's method, and our own script averages over energy, so counts and shares are approximate.", "A shell's centre is the mean energy of the middle 80% of its filled states, over all its element's atoms, and its marks are the means around their 10% and 90% points. Its count includes its share of the bonds, so a formally empty shell has one too.", "Energies are from the valence-band top, and states are counted down to −12 eV, or −17 for Cr 3d and Cl 3p. A shell may have gaps between its marks, so its centre is a mean and needn't be a level. Weight in a distant band can pull a mark far out, and the centre too.", "The U lowers the filled states of the shell that it acts on and raises the empty ones, so these figures depend on its size.", "The shares of the highest filled and the lowest empty state are means over any states that are degenerate with them. Those within 0.3 eV can differ, since a flatter band nearby can outweigh that state.", "The rest of the states lies in shells that aren't named, such as most elements' outer s, or in no orbital, as between the atoms. Most metals' empty p shells aren't projected on, so their neighbours' counts and shares take in part of that weight.", "The remaining notes are on the crystal's structure and ground state.", "In our tests on five chlorides and bromides, the gap in r²SCAN with a U was up to 1.5 eV too narrow.", "r²SCAN+U+rVV10 can choose the wrong magnetic order, or give one to a crystal that really has none."], "caution": "The crystal's structure or ground state is in some doubt; see the notes after the results.", "structure": {"cell": {"a": 6.47, "b": 10.039, "c": 11.81, "beta": 102.99}, "sites": [["Cu", "2a", 0, 0, 0], ["Cu", "4g", 0, 0.3329, 0], ["Cu", "4h", 0, 0.1689, 0.5], ["Cr", "2d", 0, 0.5, 0.5], ["Cl", "4i", 0.1358, 0, 0.3938], ["Cl", "4i", 0.3299, 0, 0.8816], ["Cl", "8j", 0.0831, 0.3361, 0.3779], ["Cl", "8j", 0.1685, 0.1668, 0.1189]], "relaxed_in": "r²SCAN+U+rVV10 (U = 3 eV on Cu and 1 eV on Cr)", "starting_structure": "a calculated one from the Alexandria database"}, "values": {"filled_shells": {"Cu 3d": {"electrons_per_atom": 9.5, "centre_eV": -3.88, "lower_mark_eV": -5.8, "upper_mark_eV": -1.9}, "Cr 3d": {"electrons_per_atom": 4.5, "centre_eV": -3.57, "lower_mark_eV": -6.6, "upper_mark_eV": -1.9}, "Cl 3p": {"electrons_per_atom": 5.5, "centre_eV": -3.57, "lower_mark_eV": -5.6, "upper_mark_eV": -1.6}}, "shares_within_0.3_eV_of_the_valence_band_top_percent": {"Cu 3d": 62, "Cl 3p": 35, "Cr 3d": 1, "the rest": 2}, "shares_within_0.3_eV_of_the_conduction_band_bottom_percent": {"Cu 3d": 56, "Cl 3p": 42, "the rest": 2}, "shares_of_the_highest_filled_state_percent": {"Cu 3d": 61, "Cl 3p": 36, "Cr 3d": 1, "the rest": 2}, "shares_of_the_lowest_empty_state_percent": {"Cu 3d": 58, "Cl 3p": 39, "the rest": 2}}, "ground_state": {"method": "r²SCAN+U+rVV10", "program": "our DFT code", "energy_above_hull_meV_per_atom": 15, "magnetic_order": "antiferromagnetic"}, "notes_on_the_results": {"notes": ["The remaining notes are on the crystal's structure and ground state.", "In its magnetic order, a distortion shifts atoms by up to 0.01 Å, which is averaged out in the structure that is given.", "The electrons with a U may settle in several states, and this is the lowest that a search found in this cell."]}, "run_times": {"this_property": ["Our DFT code, r²SCAN+U+rVV10 single point with density of states (36 atoms, 45 k-points, 300-point k-mesh for the density of states, spin-polarised): 9.5 min on 16 vCPUs (Intel Xeon)."]}}